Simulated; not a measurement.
{"step": "Si• + H₂ → Si–H + H", "site": "a dangling bond on Si, backed by two Si and one O", "place": "0.6 Å into the Si from interface 2, the lower (001) face of Si under HfSiO₄", "stack": "HfSiO₄ on Si(001)", "series": ["a molecule that passivates one dangling bond and frees an H atom (at H120, a dangling bond on Si, backed by two Si and one O) in a stack of HfSiO₄ on Si(001), by the molecule", "the step X• + H₂ → X–H + H (X is the site's own atom), at the dangling bonds in a stack of HfSiO₄ on Si(001)"], "model": "The clean cell has 234 atoms and is 10.9 × 10.9 Å in the plane. It repeats 17 Å of Si and 16 Å of amorphous HfSiO₄, with no vacuum. The cell is a periodic stack of 17 Å of Si(001), at its own r²SCAN lattice in the plane, and 16 Å of amorphous HfSiO₄, of about 5.5 g/cm³. The channel's two faces have 24 Si–O and 4 Si–H bonds, and 2 Si–Si between their own atoms. The film has just enough oxygen to close every shell. The learned potentials NEP89 and PET-MAD melted the film and cooled it over about 160 ps, with restraints that kept the faces' chosen bonds, the layers and a small dipole, and kept it from crystallising. It was chosen from several such quenches for a clean gap and a weak field in the channel, in r²SCAN. r²SCAN made and undid 24 defects in it, to let it settle, and relaxed its atoms and its period. A real interface has many local structures, and this is only one model.", "method": "Plane-wave PAW DFT in our DFT code, with waves that fade out about a cutoff of 510 eV and end at 561, the one k-point (¼, ¼, ¼) and 0.01 eV of Gaussian smearing. A model of springs sketched routes for this step, with its possible partners and the sides from which they meet. PET-MAD and another learned potential followed those, and proposed 3 routes. The meta-GGA r²SCAN took a single point at each one's top, and relaxed the ends of each, with all atoms free in a fixed lattice. It ran a climbing-image nudged elastic band of five inner images on 3 of them, and the one with about the lowest top is given, with a preference for the named bonds and for low ends. That path dipped under an end, so it was run again from the dip. The screened hybrid HSE06 then relaxed that route's ends and band again. The values in the double range-separated hybrid HISS and the long-range corrected hybrid LC-ωPBE are single points on HSE06's structures. The values in r²SCAN+rVV10 and the GGA RPBE are single points on r²SCAN's structures. The periodic images of each stage's fitted dipole are removed by this study's own model of layered dielectrics. Every functional's start, top and end were solved with a search for lower electronic states. This is one step at one site of one model, and another mechanism can be lower. The energies have no vibrations, tunnelling or temperature.", "known_errors": "Against 10 measured activation energies of H₂'s reaction with dangling bonds and of the H's loss, with zero-point terms, HSE06 was 0.35 eV off on average (16% of their size). That missed our marks, but beat predicting no change between like cases. The others' mean misses were: HISS 0.36 eV (17%), r²SCAN 0.39 eV (18%). At the Si and Ge of a channel, its barriers counted from H₂ in the gas were on average 0.33 eV too low (21%), and its energies to free an H atom 0.48 eV too high (18%). Some of the measured barriers count from H₂ dissolved in the oxide, which could move that first error by 0.1 eV (6%) either way. Those are all in Si, SiGe, SiC or SiO₂, and no other material's, passivant's or step's energy was checked. In 162 cases drawn at random, a wider search from another seed found a top over 0.1 eV lower in r²SCAN for 11, by up to 1.05 eV (65% of its barrier). In 124 cases, VASP's r²SCAN barrier on the same structures differed by 0.01 eV on average (0.9%). A site alone was relaxed once from the clean stack's structure, with no search for lower forms. ", "notes": ["In HSE06 and r²SCAN the H that is given off ends bonded to Si5, and not as a free atom."], "conventions": "The reaction energy is the end's less the start's. Each is this route's own local minimum, with the reactants or the products side by side, and their lowest form can lie well under it. Atoms keep their numbers in the clean stack, but for added ones and the site's own H, which follow those, and z runs across the layers. Each near atom is given in one periodic image, so a bond may cross the cell's edge. An IAO charge is an atom's charge in our DFT code's intrinsic atomic orbitals.", "bonds_in_HSE06": {"broken": ["Si5–Si13", "H235–H236"], "formed": ["Si2–H235", "Si5–H236"]}, "barrier_eV": {"HSE06": 0.79, "HISS": 0.94, "LC-ωPBE": 1.08, "r²SCAN": 0.74, "r²SCAN+rVV10": 0.74, "RPBE": 0.69}, "reverse_barrier_eV": {"HSE06": 1.18, "HISS": 1.47, "LC-ωPBE": 1.66, "r²SCAN": 1.09, "r²SCAN+rVV10": 1.09, "RPBE": 0.82}, "reaction_energy_eV": {"HSE06": -0.39, "HISS": -0.53, "LC-ωPBE": -0.58, "r²SCAN": -0.36, "r²SCAN+rVV10": -0.34, "RPBE": -0.13}, "eV over the neutral dangling bond alone and H₂ in the gas": {"start": {"HSE06": 0.17, "HISS": 0.13, "LC-ωPBE": 0.15, "r²SCAN": 0.1, "r²SCAN+rVV10": 0.0, "RPBE": 0.42}, "top": {"HSE06": 0.95, "HISS": 1.07, "LC-ωPBE": 1.22, "r²SCAN": 0.84, "r²SCAN+rVV10": 0.74, "RPBE": 1.11}, "end": {"HSE06": -0.23, "HISS": -0.4, "LC-ωPBE": -0.43, "r²SCAN": -0.26, "r²SCAN+rVV10": -0.35, "RPBE": 0.29}}, "eV over the neutral passivated site alone and a free H atom": {"start": {"HSE06": -0.87, "HISS": -0.82, "LC-ωPBE": -0.77, "r²SCAN": -1.06, "r²SCAN+rVV10": -1.14, "RPBE": -0.92}, "top": {"HSE06": -0.09, "HISS": 0.12, "LC-ωPBE": 0.31, "r²SCAN": -0.33, "r²SCAN+rVV10": -0.4, "RPBE": -0.24}, "end": {"HSE06": -1.27, "HISS": -1.34, "LC-ωPBE": -1.35, "r²SCAN": -1.42, "r²SCAN+rVV10": -1.48, "RPBE": -1.05}}, "reaction_energy_between_the_separated_parts_eV": {"HSE06": 1.04, "HISS": 0.94, "LC-ωPBE": 0.92, "r²SCAN": 1.16, "r²SCAN+rVV10": 1.14, "RPBE": 1.34}, "agreement_of_the_functionals": {"spread_of_the_barrier": "0.39 eV, or 49% of HSE06's barrier", "all_give_the_reaction_energy_one_sign": true}, "paths": {"HSE06": {"distance_along_it_angstrom": [0.0, 0.96, 1.82, 2.73, 3.55, 4.49, 5.3], "uncorrected_energy_eV": [0.0, 0.11, 0.25, 0.79, 0.15, -0.29, -0.39], "lengths_angstrom": {"Si2–H235": [2.76, 2.42, 2.17, 1.64, 1.48, 1.48, 1.48], "Si5–Si13": [2.45, 2.45, 2.46, 2.47, 2.75, 3.15, 3.26], "Si5–H236": [3.15, 2.68, 2.37, 1.89, 1.53, 1.5, 1.5], "H235–H236": [0.75, 0.75, 0.77, 1.18, 2.12, 2.83, 3.29]}}, "r²SCAN": {"distance_along_it_angstrom": [0.0, 0.9, 1.96, 2.77, 3.54, 4.39, 5.33], "uncorrected_energy_eV": [0.0, 0.11, 0.29, 0.74, 0.19, -0.21, -0.36], "lengths_angstrom": {"Si2–H235": [2.79, 2.42, 2.13, 1.66, 1.48, 1.48, 1.48], "Si5–Si13": [2.45, 2.46, 2.47, 2.48, 2.71, 3.09, 3.28], "Si5–H236": [3.16, 2.71, 2.33, 1.86, 1.53, 1.51, 1.5], "H235–H236": [0.75, 0.75, 0.77, 1.15, 2.04, 2.69, 3.26]}}}, "hydrogen's_vibrations_in_r²SCAN": {"moving_atoms_with_all_others_held": ["H235", "H236"], "harmonic_modes_per_cm": {"start": [226, 261, 350, 452, 511, 4309], "top": ["1273i", 467, 647, 863, 931, 1338], "end": [576, 650, 672, 729, 2032, 2240], "H₂ in the gas": [4437]}, "zero_point_energy_to_add_eV": {"barrier": {"H": -0.115, "D": -0.082}, "top_over_H₂_in_the_gas": {"H": -0.01, "D": -0.01}, "reverse_barrier": {"H": -0.164, "D": -0.116}, "reaction_energy": {"H": 0.049, "D": 0.035}}}, "rates": {"about": "Estimates as (kT/h) exp(−barrier/kT), with any zero-point term above, and with no entropy or tunnelling. They are for atoms that already lie as at that end, so the supply of a reactant isn't in them. A barrier under 0.15 eV has none, nor has a path with no top between its ends, or an end that is held or that lies over a dip. The isotope ratio is from the harmonic partition functions of the modes above. An error of 0.1 eV is a factor of 18 at 125 °C, and of 6 at 400 °C.", "forward at 125 °C": {"log10_per_second": {"HSE06": 4.4, "HISS": 2.5, "LC-ωPBE": 0.7, "r²SCAN": 5.0, "r²SCAN+rVV10": 5.0, "RPBE": 5.6}, "spread_in_decades": 4.9, "rate_over_that_with_D_for_every_moving_H": 4.6}, "forward at 400 °C": {"log10_per_second": {"HSE06": 8.1, "HISS": 7.0, "LC-ωPBE": 5.9, "r²SCAN": 8.5, "r²SCAN+rVV10": 8.5, "RPBE": 8.8}, "spread_in_decades": 2.9, "rate_over_that_with_D_for_every_moving_H": 2.9}, "reverse at 125 °C": {"log10_per_second": {"HSE06": 0.1, "HISS": -3.6, "LC-ωPBE": -6.0, "r²SCAN": 1.2, "r²SCAN+rVV10": 1.2, "RPBE": 4.6}, "spread_in_decades": 10.6, "rate_over_that_with_D_for_every_moving_H": 4.1}, "reverse at 400 °C": {"log10_per_second": {"HSE06": 5.5, "HISS": 3.4, "LC-ωPBE": 1.9, "r²SCAN": 6.2, "r²SCAN+rVV10": 6.2, "RPBE": 8.2}, "spread_in_decades": 6.3, "rate_over_that_with_D_for_every_moving_H": 2.3}}, "electrons_in_HSE06": {"gap of Si, eV": 1.13, "start": {"iao_charges": {"H235": -0.01, "H236": 0.01, "Si2": 0.51}, "hirshfeld_spins": {"Si2": 0.53}, "localised orbitals over the valence edge of Si": [{"eV": -0.05, "spin": "up", "filling": 1.0, "largest_shares": {"Si2": 0.36, "Si9": 0.08, "Si10": 0.07}}]}, "top": {"iao_charges": {"H235": -0.07, "H236": -0.05, "Si2": 0.65}, "hirshfeld_spins": {"H236": 0.19, "Si2": 0.16, "Si13": 0.1, "Si5": 0.09}, "localised orbitals over the valence edge of Si": [{"eV": -0.17, "spin": "up", "filling": 1.0, "largest_shares": {"H236": 0.13, "Si13": 0.09, "Si2": 0.07, "H235": 0.07}}, {"eV": 0.91, "spin": "down", "filling": 0.0, "largest_shares": {"H236": 0.2, "Si13": 0.1, "Si2": 0.09, "H235": 0.08}}]}, "end": {"iao_charges": {"H235": -0.12, "H236": -0.12, "Si2": 0.68}, "hirshfeld_spins": {"Si13": 0.46, "Si5": 0.07}}}, "ends_in_HSE06": {"start": [{"atom": "H235", "bonds_angstrom": {"H236": 0.748}}, {"atom": "H236", "bonds_angstrom": {"H235": 0.748}}, {"atom": "Si2", "bonds_angstrom": {"O117": 1.649, "Si9": 2.316, "Si10": 2.327}, "bond_angles_degrees": [106.4, 106.6, 116.1]}], "end": [{"atom": "H235", "bonds_angstrom": {"Si2": 1.476}}, {"atom": "H236", "bonds_angstrom": {"Si5": 1.501}}, {"atom": "Si2", "bonds_angstrom": {"H235": 1.476, "O117": 1.647, "Si9": 2.317, "Si10": 2.32}, "bond_angles_degrees": [106.2, 106.6, 107.4, 108.2, 111.8, 116.2]}]}, "near_atoms_in_HSE06_angstrom": {"start": {"H236": [0.95, 1.13, -1.14], "H235": [0.26, 1.08, -0.88], "Si5": [1.29, -1.74, 0.12], "O123": [0.8, -1.77, -1.43], "Si13": [2.15, 0.14, 1.43], "Si2": [-2.09, 1.78, 0.4], "O210": [-1.58, -0.29, -2.24], "Si12": [-0.49, -2.45, 1.52], "Si228": [-0.79, 0.62, -3.33], "Si10": [-0.49, 3.05, 1.53], "Si9": [-3.31, 0.3, 1.7], "O148": [-0.66, 2.25, -3.12], "O124": [3.11, 2.07, -1.06], "O180": [0.41, -0.27, -3.85], "Si6": [3.77, 1.42, 0.29], "O117": [-3.17, 2.84, -0.24], "Si8": [3.09, -3.33, 0.3], "O125": [0.94, 4.29, -1.44], "O130": [2.21, 2.71, -3.46], "O118": [4.91, 0.34, -0.18], "Si199": [3.52, 2.29, -2.59], "Hf225": [0.64, 3.94, -3.32], "Si20": [-1.83, 4.34, 3.02], "Si3": [-4.1, 4.15, 0.13], "Si17": [-4.65, 1.76, 2.94]}, "top, those over 0.1 Å from the start": {"H236": [0.0, 0.0, 0.0], "H235": [-0.88, 0.76, -0.2], "Si5": [1.11, -1.53, 0.08], "Si2": [-1.96, 1.77, 0.52], "Si10": [-0.44, 3.13, 1.6], "O117": [-3.01, 2.78, -0.27], "Si8": [3.0, -3.16, 0.28], "Si3": [-3.98, 4.08, 0.1]}, "end, those over 0.1 Å from the start": {"H236": [1.54, -0.44, -0.37], "H235": [-1.29, 1.19, -0.66], "Si5": [1.17, -1.89, -0.23], "O123": [0.45, -2.37, -1.59], "Si13": [2.31, 0.44, 1.75], "Si2": [-2.01, 1.87, 0.44], "O210": [-1.58, -0.44, -2.31], "Si12": [-0.43, -2.35, 1.49], "Si228": [-0.79, 0.5, -3.37], "Si10": [-0.46, 3.14, 1.61], "O148": [-0.64, 2.12, -3.11], "O180": [0.39, -0.42, -3.87], "Si6": [3.82, 1.52, 0.34], "O117": [-3.07, 2.94, -0.22], "Si20": [-1.81, 4.44, 3.06]}}, "other_routes_in_r²SCAN": ["Its top lies 0.03 eV over the given one's.", "Its top lies 0.03 eV over the given one's."], "run_times": ["r²SCAN relaxation in our DFT code (234 atoms): 97 s on 16 vCPUs (AMD EPYC).", "r²SCAN single point with a search for lower states in our DFT code, 5 runs (233 to 235 atoms): 191 to 732 s each on 16 vCPUs (AMD EPYC, Intel Xeon).", "sketches of the reaction's routes from a model of springs: 2 s on 2 vCPUs (AMD EPYC).", "searches for saddles and their ends with a learned potential, and not DFT (235 atoms): 56 s on one shared H100.", "r²SCAN single point in our DFT code, 3 runs (235 atoms): 109 to 252 s each on 16 vCPUs (Intel Xeon).", "r²SCAN relaxation of a reaction's end in our DFT code, 9 runs (233 to 235 atoms): 177 to 461 s each on 16 vCPUs (AMD EPYC, Intel Xeon).", "search of the reaction's routes with the learned potential PET-MAD (235 atoms): 503 s on 16 vCPUs (Intel Xeon).", "r²SCAN elastic band in our DFT code, 4 runs (235 atoms): 1,460 to 3,724 s each on 32 vCPUs (AMD EPYC, Intel Xeon).", "HSE06 relaxation in our DFT code (234 atoms): 419 s on 16 vCPUs (AMD EPYC).", "HSE06 single point with a search for lower states in our DFT code, 2 runs (233 to 234 atoms): 42 to 46 s each on one H200.", "HSE06 relaxation of a reaction's end in our DFT code, 2 runs (235 atoms): 1,237 to 2,058 s each on 16 vCPUs (Intel Xeon 6975P-C, Intel Xeon Platinum 8375C).", "HSE06 elastic band in our DFT code (235 atoms): 229 s on one H100.", "HSE06 single point with a search for lower states in our DFT code, 3 runs (235 atoms): 44 to 46 s each on one H100.", "HSE06 relaxation of a reaction's end in our DFT code (233 atoms): 31 s on one H200.", "HISS single point with a search for lower states in our DFT code, 5 runs (233 to 235 atoms): 57 to 94 s each on one H100.", "RPBE single point with a search for lower states in our DFT code, 5 runs (233 to 235 atoms): 123 to 561 s each on 16 vCPUs (AMD EPYC, Intel Xeon).", "r²SCAN+rVV10 single point with a search for lower states in our DFT code, 5 runs (233 to 235 atoms): 193 to 576 s each on 16 vCPUs (AMD EPYC, Intel Xeon).", "LC-ωPBE single point with a search for lower states in our DFT code, 3 runs (235 atoms): 99 to 113 s each on one H100.", "LC-ωPBE single point with a search for lower states in our DFT code, 2 runs (233 to 234 atoms): 92 to 99 s each on one H200.", "r²SCAN displacements of hydrogen in our DFT code, 3 runs (235 atoms): 918 to 2,013 s each on 16 vCPUs (AMD EPYC, Intel Xeon, Intel Xeon 6975P-C)."]}